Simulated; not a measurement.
{"formula": "K2NiP2", "space_group": "Cmcm", "property": "electric field gradients and quadrupole couplings", "method": {"name": "r²SCAN", "program": "our DFT code", "known_error": "In our tests on 74 crystals, 83 quadrupole couplings of various elements lay typically 10% from the measured ones, and within 25% four times in five, though small ones can be far off."}, "notes": ["The gradients are for atoms at rest. Vzz is the tensor's principal value of largest size. A coupling is the size of eQVzz/h, for the isotope's tabulated quadrupole moment Q (Stone, IAEA, INDC(NDS)-0833, 2021). A site's number counts its element's sites in the structure's order.", "The gradient at Ni is less sure than the known error says. In our repeats of gradients over 0.3 × 10²¹ V/m² that passed our other checks, our DFT code's and VASP's sizes differed by over a quarter at 17 of 48 sites of Ni and 12 of 44 of Ir, against 4% of all others."], "caution": "Some of these results are doubtful; see the notes after them.", "structure": {"cell": {"a": 6.407, "b": 13.724, "c": 5.55}, "sites": [["K", "4c", 0, 0.2125, 0.25], ["K", "4c", 0, 0.5843, 0.25], ["Ni", "4a", 0, 0, 0], ["P", "8g", 0.1698, 0.8998, 0.25]], "relaxed_in": "r²SCAN", "starting_structure": "a measured one from the Crystallography Open Database"}, "values": {"sites": {"K1": {"Vzz_1e21_V_per_m2": 1.7, "asymmetry": 0.96, "Vzz_axis": "along a", "isotope": "39K", "quadrupole_coupling_size_MHz": 2.47, "highest_NQR_line_MHz": 1.41}, "K2": {"Vzz_1e21_V_per_m2": 2.19, "asymmetry": 0.86, "Vzz_axis": "along b", "isotope": "39K", "quadrupole_coupling_size_MHz": 3.2, "highest_NQR_line_MHz": 1.79}, "Ni": {"Vzz_1e21_V_per_m2": -4.68, "asymmetry": 0.35, "isotope": "61Ni", "quadrupole_coupling_size_MHz": 18.3, "highest_NQR_line_MHz": 9.35}, "P": {"Vzz_1e21_V_per_m2": 6.11, "asymmetry": 0.2}}}, "ground_state": {"method": "r²SCAN", "program": "our DFT code", "energy_above_hull_meV_per_atom": 0, "magnetic_order": "none"}, "notes_on_the_results": {"notes": ["Where the asymmetry is near 1, Vzz's sign and axis say little.", "The remaining notes are on the crystal's structure and ground state.", "At its size, the gap in r²SCAN is typically 20 to 40% too narrow, by our tests, and can be under half the real one."]}, "run_times": {"this_property": ["Our DFT code, r²SCAN single point with electric field gradients (10 atoms, 160 k-points): 11 s on 4 vCPUs (AMD EPYC)."]}}